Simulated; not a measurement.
{"formula": "Na2In2B2P4O16(OH)2", "space_group": "P2_1/c", "property": "refractive index and optical absorption", "method": {"name": "r²SCAN by independent particles, moved to HSE06's gap, without excitons, local fields, phonons or spin–orbit coupling", "program": "dft", "known_error": "In our tests on 54 crystals with direct gaps over 1.2 eV, it missed the refractive index measured below the gap by 3% on average, while Abbe numbers were about a quarter too high, and absorption near the edge was often only half the measured."}, "notes": ["The onsets share the error of HSE06's gap. In our tests on 19 crystals other than halides to which it gave over 6 eV, HSE06 missed the measured gap, mostly an edge of absorption, by 0.65 eV on average, and was usually too narrow.", "The remaining notes are on the crystal's structure and ground state.", "The gap in r²SCAN is typically 20 to 30% too narrow, by our tests."], "caution": "The crystal's structure or ground state is in some doubt; see the notes after the results.", "values": {"refractive_index_at_long_wavelengths": 1.6, "electronic_permittivity": 2.56, "refractive_index_at_589_nm": 1.61, "refractive_index_at_589_nm_by_polarisation": {"along b": 1.6, "at 20° from a": 1.61, "at 51° from c": 1.62}, "birefringence_at_long_wavelengths": 0.017, "birefringence_at_589_nm": 0.017, "abbe_number": 78, "onset_of_direct_absorption_at_1_per_μm_eV": 7.03, "onset_above_band_gap_eV": 0.64, "onset_of_direct_absorption_at_10_per_μm_eV": 7.7, "direct_absorption_at_589_nm_per_μm": 0, "efficiency_of_an_ideal_solar_cell_0.5_μm_thick_by_direct_absorption_percent": 0.0}, "structure": {"cell": {"a": 5.184, "b": 16.822, "c": 8.98, "beta": 121.25}, "sites": [["Na", "4e", 0.0221, 0.1618, 0.1641], ["In", "4e", 0.4771, 0.6598, 0.7992], ["H", "4e", 0.2708, 0.0289, 0.5205], ["B", "4e", 0.3516, 0.5242, 0.2432], ["P", "4e", 0.2328, 0.6689, 0.078], ["P", "4e", 0.2609, 0.0873, 0.9326], ["O", "4e", 0.0164, 0.6357, 0.6197], ["O", "4e", 0.0588, 0.1993, 0.5795], ["O", "4e", 0.1485, 0.5861, 0.1248], ["O", "4e", 0.1777, 0.0132, 0.8116], ["O", "4e", 0.3432, 0.7199, 0.2405], ["O", "4e", 0.3621, 0.0572, 0.1199], ["O", "4e", 0.4229, 0.0318, 0.6431], ["O", "4e", 0.4852, 0.6329, 0.5665], ["O", "4e", 0.4869, 0.6587, 0.0397]], "relaxed_in": "r²SCAN", "starting_structure": "a calculated one from the Materials Project"}, "ground_state": {"method": "r²SCAN", "program": "dft", "energy_above_hull_meV_per_atom": 0, "magnetic_order": "none"}, "notes_on_the_results": {"notes": ["Every transition is moved up by 1.21 eV, which makes the least direct gap 6.39 eV, as in HSE06. That is also its band gap.", "The transition across r²SCAN's least direct gap, at Γ, is weak: its Kane energy 2|p|²/m is 0.03 eV, as a mean over polarisations. That is summed over the 2 transitions within about 0.03 eV of the lowest. The first transition at that point whose mean Kane energy is 1 eV or more lies 1.23 eV higher.", "Direct absorption that is under 1 per μm, but can still matter in a thick piece, begins at the least direct gap of 6.39 eV.", "Some polarisation reaches 1 per μm at 6.96 eV, and at 7.11 eV all of them do, a spread of 0.15 eV. The first polarisation lies at 19° from a and the last along b, 90° apart.", "Up to 13 eV, the mean ε₂, smoothed by 0.1 eV, has peaks of 1.1 at 8.1 eV and 3.0 at 12.4 eV.", "The remaining notes are on the crystal's structure and ground state.", "Learned potentials relaxed some other structures of this formula and put them higher, and DFT didn't calculate them, so one may still be lower."]}, "run_times": {"this_property": ["HSE06 single point with band energies (60 atoms, 10 k-points, bands at 7 k-points): 80 s on 32 vCPUs (Intel Xeon).", "r²SCAN single point with independent-particle optics (60 atoms, 30 k-points, 335 bands, k·p interpolation between the k-points): 2.3 min on 16 vCPUs (Intel Xeon).", "r²SCAN single point with independent-particle optics (60 atoms, 30 k-points, 1 k-point for the optics, 102 empty bands): 79 s on 16 vCPUs (Intel Xeon).", "Together these used 1.7 vCPU-hours."]}}